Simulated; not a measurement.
{"material": "amorphous SiO₂/largely crystalline HfO₂ with an oxide layer of 50% Dy and 50% In, at 3.6×10¹⁴ cations/cm²", "family": "thinner and thicker dipole layers between amorphous silica and largely crystalline hafnia", "design": {"dopant": "Dy", "codopant": "In", "share": 50, "cations": 4}, "added_cations_1e14_per_cm2": {"Dy": 1.81, "In": 1.81}, "method": "Learned potentials made this structure. NEP89 quenched the two films, and PET-MAD relaxed them, and then, with every mass set to 25 u, melted the middle of the stack at 5000 K, held it at 3200 K for 4.5 ps, cooled it to 1400 K in 9 ps and then to 100 K, and relaxed it. r²SCAN in our DFT code at 500 eV (PAW, Γ point, dipole correction) then relaxed it for up to 12 steps, towards 0.12 eV/Å. Atoms tagged 0 stayed where the potentials put them, and those tagged 2 moved as one body. The undoped stacks' and crystalline oxides' values were calculated beforehand in our DFT code, with the same PAW files. A threshold shift is the vacuum step of a blank, which is the same stack with a layer of HfO₂, less this stack's. The learned potential is poor for open 4f shells, so it melted Y in place of Dy, and only the DFT relaxation tells the two apart. There Dy is trivalent, with its 4f electrons held in the core, so their levels are left out of the gap. The blank's layer has as many cations as this one. What HSE06 adds to the blank is taken from a blank with eight. No cell was tested for whether bonds still join the silica to the hafnia.", "check_against_measurements": "At this dose the method failed its check. With La, Al and Y, mean shifts from the blank were 0.165 V off, where predicting no shift gives 0.166, though the three came out in the measured order. From the stack with no layer, which wasn't the check's zero, they were 0.05 V off. The measured values were interpolated or scaled from other doses, and the other elements and quantities are unchecked at this one. Measured with Dy alone, in other stacks: about −0.25 V from a 1 nm cap, of which an unknown share reached the interface (Van Elshocht et al., Journal of Vacuum Science and Technology B 27, 209, 2009). No measured shift was compared for In.", "limits": "There is no silicon channel, gate metal or fixed charge, and the layer was put at the interface by hand. The potentials have no explicit long-range electrostatics. PET-MAD's energies favour large dipoles more than r²SCAN's do, so it probably exaggerates differences between layers. The slab's free faces can set its gap. The melt's height is fixed by an assumed volume for each oxide, which the added thickness mostly repeats.", "note": "This is one small glass. Its step scatters from glass to glass by 0.6 to 1.2 V, depending on the layer, so only the mean of many is a prediction. A state's shares are as our DFT code divides it among the atoms, and another division would give other shares.", "caution": "Some of these results are doubtful; see the notes after them.", "zero_of_the_shifts": "The blank only adds HfO₂ to HfO₂, which should shift nothing, yet its vacuum step lies 0.21 ± 0.05 V from that of the stack with no layer, for an unknown cause. So the zero of these shifts is unsure by about that much, and those from the blank were mostly more negative than the measured ones. This layer's mean shift is negative from the blank and positive from the stack with no layer, so the calculation doesn't show which way it moves a threshold.", "threshold_shift_of_all_cells_V": {"mean": -0.118, "standard_error": 0.064, "cells": 128, "mean_from_the_stack_with_no_layer": 0.095}, "r2SCAN": {"vacuum_step_hafnia_less_silica_eV": -1.855, "slab_gap_eV": 4.308, "highest_filled_state_shares": {"Si": 0.0, "O": 0.95, "Hf": 0.05, "In": 0.0, "Dy": 0.0}, "lowest_empty_state_shares": {"Si": 0.01, "O": 0.51, "Hf": 0.25, "In": 0.2, "Dy": 0.02}, "threshold_shift_V": 0.112, "largest_force_left_eV_per_angstrom": 0.113, "dopants": {"Dy": {"effective_coordination_number": 5.01, "oxygen_bond_angstrom": 2.244, "share_of_its_oxygens_on_Si": 0.3, "share_of_its_oxygens_on_Hf": 0.9}, "In": {"effective_coordination_number": 4.32, "oxygen_bond_angstrom": 2.072, "share_of_its_oxygens_on_Si": 0.44, "share_of_its_oxygens_on_Hf": 0.67}}, "Si_O_Si_bridges": 41, "oxygens_on_one_Si": 14, "O_O_bonds": 0}, "structure_from_the_learned_potentials": {"cell_angstrom": [10.5, 10.5, 28.0], "elements": "Si O O O O O O Si O Si O O Si O Si Si O O O O O O O Si O Si Si Si O Si O O Si O Si O O O Si Si O O O O O O Si Si O O O O O O Si Si O O O O O Si Si O O O O Si O Si O Si O Hf Hf O Hf Hf Hf O O Hf Hf O O Hf Hf O Hf O O O O O O O Hf O Hf Hf O O O Hf O O O O O O Hf O O Hf O O O Hf O O O Hf O O O Hf O Hf O O O O O O O Hf Hf O Hf Hf O O O O O O In O Dy O O O Dy In", "tags": "0001010101010001011001101010100111000001011010011110001100101100101111101222212122212212112121222111122122112211111112222221122111212121122121111111111111", "positions_angstrom": [[4.192, 7.309, 6.297], [10.113, 2.678, 6.973], [5.676, 0.878, 5.175], [8.474, 3.821, 12.235], [7.445, 2.252, 6.681], [2.632, 5.797, 11.26], [2.158, 2.069, 6.452], [4.263, 9.747, 11.102], [2.629, 6.923, 6.07], [8.616, 4.852, 15.345], [1.363, 6.406, 8.398], [0.345, 4.891, 11.918], [7.486, 5.762, 8.632], [6.693, 7.176, 8.519], [5.198, 10.013, 5.994], [9.05, 0.248, 9.668], [8.448, 8.192, 6.431], [7.656, 4.982, 10.044], [3.71, 8.494, 15.108], [10.499, 6.681, 6.03], [5.989, 3.708, 5.308], [0.123, 2.493, 13.113], [6.784, 2.488, 10.874], [3.377, 1.341, 7.248], [0.361, 7.451, 15.719], [1.363, 6.176, 6.77], [0.594, 7.777, 14.157], [5.959, 2.256, 6.058], [5.42, 0.38, 11.183], [1.162, 3.162, 7.134], [6.44, 9.789, 7.016], [7.0, 1.037, 13.214], [1.833, 5.381, 12.571], [6.937, 7.118, 12.122], [8.837, 1.728, 7.278], [5.156, 6.067, 5.938], [8.263, 9.516, 8.834], [6.666, 4.734, 7.678], [5.213, 7.354, 9.136], [9.899, 3.956, 12.889], [4.788, 8.552, 5.391], [1.773, 2.104, 11.058], [5.089, 6.2, 10.28], [4.737, 2.256, 7.158], [8.242, 0.279, 11.079], [1.644, 3.34, 8.689], [6.424, 5.077, 6.084], [6.859, 1.032, 11.615], [3.993, 9.24, 12.649], [7.726, 3.52, 15.324], [7.866, 6.279, 15.08], [8.926, 6.031, 7.948], [8.643, 1.626, 8.886], [3.774, 10.405, 6.664], [1.746, 2.404, 12.669], [7.208, 3.982, 11.255], [4.245, 7.67, 7.895], [7.83, 5.786, 5.583], [4.908, 8.658, 10.099], [1.404, 4.589, 6.447], [9.739, 7.752, 13.271], [4.535, 8.172, 13.734], [8.938, 6.659, 6.438], [8.978, 0.225, 6.666], [1.025, 9.363, 14.184], [2.813, 1.052, 8.745], [1.638, 6.636, 13.573], [1.83, 0.805, 10.026], [0.237, 0.282, 9.795], [5.61, 6.218, 11.852], [5.998, 4.664, 12.093], [8.029, 9.513, 7.224], [3.975, 6.473, 18.147], [9.521, 1.492, 22.398], [4.273, 9.325, 21.297], [0.774, 7.886, 22.821], [6.022, 1.49, 22.398], [9.576, 0.687, 18.692], [9.521, 6.741, 22.397], [4.212, 1.2, 15.467], [2.523, 8.209, 21.004], [7.771, 9.328, 21.3], [2.522, 6.738, 22.394], [4.281, 4.212, 19.253], [0.769, 5.446, 22.764], [0.772, 4.075, 21.295], [9.724, 5.519, 18.693], [7.767, 5.448, 22.77], [2.395, 0.315, 18.721], [0.777, 9.474, 19.221], [7.773, 2.64, 22.824], [5.852, 4.145, 17.183], [6.022, 2.961, 21.009], [4.347, 9.578, 19.172], [7.773, 7.889, 22.825], [4.271, 7.886, 22.823], [7.77, 4.078, 21.298], [4.106, 1.499, 18.385], [7.849, 7.757, 13.794], [5.806, 5.506, 18.643], [7.718, 9.627, 19.009], [2.522, 2.958, 21.003], [4.27, 2.637, 22.823], [2.619, 10.459, 14.933], [7.767, 0.199, 22.773], [9.51, 0.239, 20.813], [5.984, 9.639, 17.035], [4.56, 6.699, 13.036], [0.774, 2.637, 22.822], [2.517, 0.234, 20.812], [2.525, 5.034, 18.565], [6.32, 1.651, 16.915], [2.82, 3.902, 16.975], [4.371, 2.716, 16.844], [9.854, 4.734, 14.297], [2.44, 1.205, 13.412], [7.786, 4.544, 19.048], [0.772, 9.325, 21.296], [9.521, 8.213, 21.009], [6.017, 0.238, 20.813], [0.769, 0.196, 22.765], [4.272, 4.076, 21.296], [2.518, 5.484, 20.811], [9.721, 9.763, 17.184], [7.742, 1.71, 19.009], [6.022, 6.738, 22.397], [6.016, 5.487, 20.811], [7.738, 3.077, 17.375], [0.861, 1.511, 18.815], [1.118, 6.526, 18.342], [4.272, 0.195, 22.768], [9.188, 4.759, 16.893], [6.023, 8.211, 21.009], [6.48, 7.132, 17.68], [9.51, 5.488, 20.812], [6.034, 0.454, 18.672], [7.838, 8.561, 17.259], [9.522, 2.962, 21.009], [2.522, 1.489, 22.396], [0.654, 8.256, 17.51], [4.272, 5.444, 22.767], [9.246, 7.38, 18.105], [9.221, 1.765, 16.914], [0.704, 4.232, 19.195], [2.732, 10.158, 10.748], [2.456, 9.331, 17.206], [1.627, 4.995, 9.746], [2.334, 3.896, 13.101], [9.936, 0.504, 15.286], [1.35, 0.886, 16.025], [6.016, 8.679, 14.152], [8.15, 9.34, 15.264], [6.224, 0.306, 15.045], [4.364, 8.308, 17.358]]}, "structure_after_r2SCAN": {"cell_angstrom": [10.5, 10.5, 28.0], "elements": "Si O O O O O O Si O Si O O Si O Si Si O O O O O O O Si O Si Si Si O Si O O Si O Si O O O Si Si O O O O O O Si Si O O O O O O Si Si O O O O O Si Si O O O O Si O Si O Si O Hf Hf O Hf Hf Hf O O Hf Hf O O Hf Hf O Hf O O O O O O O Hf O Hf Hf O O O Hf O O O O O O Hf O O Hf O O O Hf O O O Hf O O O Hf O Hf O O O O O O O Hf Hf O Hf Hf O O O O O O In O Dy O O O Dy In", "tags": "0001010101010001011001101010100111000001011010011110001100101100101111101222212122212212112121222111122122112211111112222221122111212121122121111111111111", "positions_angstrom": [[4.192, 7.309, 6.297], [10.113, 2.678, 6.973], [5.676, 0.878, 5.175], [8.486, 3.68, 12.112], [7.445, 2.252, 6.681], [2.728, 5.594, 11.28], [2.158, 2.069, 6.452], [4.253, 9.674, 11.13], [2.629, 6.923, 6.07], [8.604, 4.62, 15.264], [1.363, 6.406, 8.398], [0.402, 4.71, 11.858], [7.486, 5.762, 8.632], [6.693, 7.176, 8.519], [5.198, 10.013, 5.994], [9.064, 0.234, 9.651], [8.448, 8.192, 6.431], [7.654, 4.904, 9.998], [3.841, 8.238, 15.044], [10.499, 6.681, 6.03], [5.989, 3.708, 5.308], [0.103, 2.334, 13.054], [6.776, 2.343, 10.791], [3.377, 1.341, 7.248], [0.262, 7.169, 15.589], [1.363, 6.176, 6.77], [0.59, 7.514, 14.051], [5.959, 2.256, 6.058], [5.425, 0.273, 11.32], [1.162, 3.162, 7.134], [6.44, 9.789, 7.016], [7.11, 0.98, 13.211], [1.884, 5.15, 12.551], [7.001, 6.856, 12.032], [8.837, 1.728, 7.278], [5.156, 6.067, 5.938], [8.263, 9.516, 8.834], [6.666, 4.734, 7.678], [5.213, 7.354, 9.136], [9.899, 3.795, 12.79], [4.788, 8.552, 5.391], [1.802, 1.995, 11.06], [5.074, 6.134, 10.206], [4.737, 2.256, 7.158], [8.276, 0.212, 11.07], [1.644, 3.34, 8.689], [6.424, 5.077, 6.084], [6.895, 0.941, 11.624], [3.91, 9.076, 12.638], [7.717, 3.29, 15.218], [7.885, 6.093, 15.068], [8.926, 6.031, 7.948], [8.643, 1.626, 8.886], [3.774, 10.405, 6.664], [1.728, 2.222, 12.669], [7.204, 3.841, 11.151], [4.245, 7.67, 7.895], [7.83, 5.786, 5.583], [4.935, 8.618, 10.126], [1.404, 4.589, 6.447], [9.771, 7.505, 13.11], [4.599, 7.992, 13.629], [8.938, 6.659, 6.438], [8.978, 0.225, 6.666], [1.068, 9.078, 14.112], [2.813, 1.052, 8.745], [1.684, 6.4, 13.552], [1.837, 0.736, 10.004], [0.246, 0.239, 9.758], [5.626, 6.035, 11.755], [5.952, 4.469, 11.97], [8.029, 9.513, 7.224], [4.0, 6.081, 18.049], [9.54, 1.066, 22.262], [4.292, 8.899, 21.161], [0.793, 7.46, 22.686], [6.041, 1.064, 22.263], [9.567, 0.312, 18.589], [9.54, 6.315, 22.261], [4.271, 0.884, 15.338], [2.542, 7.782, 20.869], [7.79, 8.902, 21.165], [2.541, 6.312, 22.258], [4.301, 3.789, 19.106], [0.788, 5.019, 22.628], [0.791, 3.648, 21.16], [9.758, 5.157, 18.581], [7.786, 5.022, 22.635], [2.393, -0.078, 18.575], [0.809, 9.056, 19.098], [7.792, 2.214, 22.688], [5.877, 3.795, 17.062], [6.041, 2.534, 20.873], [4.378, 9.17, 19.039], [7.792, 7.463, 22.689], [4.29, 7.46, 22.687], [7.789, 3.652, 21.163], [4.114, 1.086, 18.254], [7.903, 7.508, 13.689], [5.821, 5.125, 18.532], [7.748, 9.237, 18.88], [2.541, 2.532, 20.868], [4.289, 2.211, 22.687], [2.68, 10.154, 14.858], [7.786, -0.228, 22.637], [9.529, -0.187, 20.678], [6.044, 9.281, 16.899], [4.614, 6.525, 12.956], [0.793, 2.21, 22.686], [2.536, -0.192, 20.676], [2.541, 4.64, 18.427], [6.343, 1.313, 16.819], [2.844, 3.536, 16.826], [4.402, 2.367, 16.759], [9.82, 4.578, 14.193], [2.338, 0.978, 13.418], [7.81, 4.147, 18.925], [0.791, 8.898, 21.16], [9.54, 7.786, 20.873], [6.036, -0.189, 20.677], [0.788, -0.231, 22.63], [4.291, 3.649, 21.16], [2.538, 5.058, 20.676], [9.744, 9.412, 17.077], [7.752, 1.341, 18.895], [6.041, 6.312, 22.262], [6.035, 5.061, 20.675], [7.769, 2.742, 17.249], [0.856, 1.104, 18.754], [1.134, 6.113, 18.143], [4.291, -0.231, 22.633], [9.212, 4.447, 16.788], [6.042, 7.785, 20.874], [6.487, 6.782, 17.617], [9.528, 5.062, 20.676], [6.056, 0.07, 18.546], [7.878, 8.179, 17.123], [9.54, 2.536, 20.873], [2.541, 1.063, 22.26], [0.67, 7.879, 17.396], [4.29, 5.018, 22.632], [9.27, 7.021, 18.019], [9.244, 1.425, 16.798], [0.726, 3.844, 19.063], [2.746, 10.079, 10.708], [2.482, 8.897, 17.096], [1.671, 4.992, 9.725], [2.351, 3.684, 13.129], [10.008, 0.175, 15.214], [1.434, 0.494, 16.05], [6.094, 8.536, 13.904], [8.204, 9.064, 15.136], [6.314, 0.054, 14.936], [4.416, 7.922, 17.244]]}, "notes_on_the_results": {"known_limit": "Where our DFT code holds a lanthanide's 4f shell in the core, it uses pslibrary's PAW files with an added f projector. That projector was set by agreement with VASP, so a repeat in VASP isn't wholly independent. "}, "run_times": ["melt and quench of 2 cells with the learned potential PET-MAD, 64 runs (154 atoms): 1,740 to 5,097 s each on 4 vCPUs (AMD EPYC, Intel Xeon).", "r²SCAN relaxation in our DFT code, 128 runs (154 atoms): 79 to 1,364 s each on 16 vCPUs (AMD EPYC, Intel Xeon).", "HSE06 single point in our DFT code, 4 runs (154 atoms): 399 to 471 s each on 16 vCPUs (AMD EPYC)."]}